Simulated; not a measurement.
{"formula": "C14H9ClN2O2", "space_group": "P2_1", "property": "orbital make-up of the electronic states", "method": {"name": "r²SCAN+rVV10, with Löwdin's projections of the states", "program": "our DFT code", "known_error": "In our tests on 61 crystals, our DFT code and VASP agreed within 0.05 eV on a centre and 1 point on a share nine times in ten, but another choice of orbitals often changes a share by 10 to 60% of itself, and typically moves a centre by 0.1 eV, or by 0.3 for an early metal's d and 0.7 for a metal's p."}, "notes": ["Our DFT code projects the states on free atoms' orbitals, made orthogonal by Löwdin's method, and our own script averages over energy, so counts and shares are approximate.", "A shell's centre is the mean energy of the middle 80% of its filled states, over all its element's atoms, and its marks are the means around their 10% and 90% points. Its count includes its share of the bonds, so a formally empty shell has one too.", "What a shell has below the lowest energy that is counted, as in the 2s bands of N, O and F, is left out, so its count can be short.", "Energies are from the valence-band top, and states are counted down to −12 eV. A shell may have gaps between its marks, so its centre is a mean and needn't be a level. Weight in a distant band can pull a mark far out, and the centre too.", "The shares of the highest filled and the lowest empty state are means over any states that are degenerate with them. Those within 0.3 eV can differ, since a flatter band nearby can outweigh that state.", "The rest of the states lies in shells that aren't named, such as most elements' outer s, or in no orbital, as between the atoms.", "The remaining notes are on the crystal's structure and ground state.", "In a crystal of molecules, the gap in r²SCAN+rVV10 was typically 35 to 45% narrower than by G₀W₀ in our tests."], "structure": {"cell": {"a": 6.236, "b": 4.945, "c": 18.701, "beta": 97.1}, "sites": [["C", "2a", 0, -0.0277, 0.1201], ["C", "2a", 0.0292, 0.6164, 0.2954], ["C", "2a", 0.0452, 0.7008, 0.5836], ["C", "2a", 0.0455, 0.3038, 0.2202], ["C", "2a", 0.073, 0.8243, 0.3488], ["C", "2a", 0.0902, 0.5, 0.6346], ["C", "2a", 0.0817, 0.7714, 0.0795], ["C", "2a", 0.1321, 0.0954, 0.1769], ["C", "2a", 0.1644, 0.2248, 0.452], ["C", "2a", 0.2857, 0.8528, 0.3842], ["C", "2a", 0.2974, 0.6963, 0.0957], ["C", "2a", 0.3281, 0.0541, 0.4364], ["C", "2a", 0.3484, 0.0184, 0.1917], ["C", "2a", 0.4316, 0.8183, 0.1511], ["H", "2a", -0.0202, 0.6752, 0.0356], ["H", "2a", 0.1663, 0.537, 0.8928], ["H", "2a", 0.1706, 0.8391, 0.5715], ["H", "2a", 0.199, 0.3802, 0.4926], ["H", "2a", 0.252, 0.4741, 0.6622], ["H", "2a", 0.3942, 0.5674, 0.3305], ["H", "2a", 0.402, 0.2551, 0.8375], ["H", "2a", 0.4526, 0.1175, 0.2344], ["H", "2a", 0.4908, 0.0751, 0.4638], ["O", "2a", 0.1728, 0.0728, 0.7357], ["O", "2a", 0.4488, 0.6929, 0.3698], ["N", "2a", 0.1613, 0.8631, 0.786], ["N", "2a", 0.1699, 0.4555, 0.2708], ["Cl", "2a", 0.402, 0.4448, 0.0455]], "relaxed_in": "r²SCAN+rVV10", "starting_structure": "a measured one from the Crystallography Open Database"}, "values": {"filled_shells": {"C 2p": {"electrons_per_atom": 2.7, "centre_eV": -4.9, "lower_mark_eV": -9.7, "upper_mark_eV": -0.9}, "H 1s": {"electrons_per_atom": 0.7, "centre_eV": -5.87, "lower_mark_eV": -10.0, "upper_mark_eV": -3.2}, "O 2p": {"electrons_per_atom": 4.4, "centre_eV": -5.37, "lower_mark_eV": -9.9, "upper_mark_eV": -1.9}, "N 2p": {"electrons_per_atom": 3.5, "centre_eV": -4.02, "lower_mark_eV": -9.9, "upper_mark_eV": -1.2}, "Cl 3p": {"electrons_per_atom": 5.1, "centre_eV": -2.98, "lower_mark_eV": -6.4, "upper_mark_eV": -1.2}}, "shares_within_0.3_eV_of_the_valence_band_top_percent": {"C 2p": 62, "O 2p": 17, "N 2p": 14, "Cl 3p": 6, "the rest": 1}, "shares_within_0.3_eV_of_the_conduction_band_bottom_percent": {"C 2p": 67, "N 2p": 18, "O 2p": 11, "Cl 3p": 1, "the rest": 4}, "shares_of_the_highest_filled_state_percent": {"C 2p": 69, "O 2p": 19, "N 2p": 8, "Cl 3p": 3, "the rest": 1}, "shares_of_the_lowest_empty_state_percent": {"C 2p": 68, "N 2p": 16, "O 2p": 11, "the rest": 4}}, "ground_state": {"method": "r²SCAN+rVV10", "program": "our DFT code", "energy_above_hull_meV_per_atom": 320, "magnetic_order": "none"}, "notes_on_the_results": {"notes": ["The remaining notes are on the crystal's structure and ground state.", "Its volume ends 7% smaller than in the measured structure from which it began. The calculation leaves out thermal and zero-point expansion."]}, "run_times": {"this_property": ["Our DFT code, r²SCAN+rVV10 single point with density of states (56 atoms, 60 k-points, 297-point k-mesh for the density of states): 2.0 min on 16 vCPUs (AMD EPYC)."]}}